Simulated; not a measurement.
{"formula": "Ti4VRu3", "space_group": "Pmmm", "property": "magnetocrystalline anisotropy and orbital moments", "method": {"name": "r²SCAN with spin–orbit coupling, in the projected form, by second variation, summed by tetrahedra", "program": "dft", "known_error": "On 20 ferromagnetic metals in our tests, given their measured structures and orders, it had the measured easy direction for 16 and the anisotropy constant within a factor of two for 10, but another order can reverse its sign. r²SCAN has no unique form for spins that can tilt. On 60 random magnets with small cells, in the DFT code but with smearing, older PAW data and coarser k-meshes, the spin–orbit part in its multicollinear form, which we trust less, differed from the projected form's by a median of 21%, and had the other sign for 6. In the projected form, second variation came within 10% of self-consistent runs for 56 of the 58 of those that had both."}, "notes": ["In the calculated order, spins are opposed in all of the V–V pairs at 3.09 Å and in none at 4.36 Å. The real crystal's pattern can be another.", "The anisotropy is for 0 K, and includes the dipolar energy. We haven't tested the orbital moments against measurements.", "An element's sites are numbered as they come in the structure.", "The remaining notes are on the crystal's structure and ground state.", "r²SCAN can give a metal moments that are too large, or that the real one lacks, and can choose the wrong order."], "structure": {"cell": {"a": 3.085, "b": 4.361, "c": 8.75}, "sites": [["Ti", "1a", 0, 0, 0], ["Ti", "1c", 0, 0, 0.5], ["Ti", "2r", 0, 0.5, 0.2565], ["V", "1f", 0.5, 0.5, 0], ["Ru", "1h", 0.5, 0.5, 0.5], ["Ru", "2s", 0.5, 0, 0.2496]], "relaxed_in": "r²SCAN", "starting_structure": "a calculated one from the Alexandria database"}, "values": {"anisotropy_constant_MJ_per_m3": 0.077, "anisotropy_energy_meV_per_magnetic_atom": 0.057, "easy_axis": "a", "hard_axis": "c", "direction_is_clear_of_the_k_point_error": true, "orbital_moments_μB": {"spins along a": {"V": -0.019, "Ru1": 0.002}, "spins along b": {"V": -0.019, "Ru1": 0.001}}}, "ground_state": {"method": "r²SCAN", "program": "dft", "energy_above_hull_meV_per_atom": 0, "magnetic_order": "antiferromagnetic"}, "notes_on_the_results": {"notes": ["Spin–orbit coupling is added to the collinear state by second variation. In r²SCAN the spin moments within atomic spheres are V ±1.91, Ru1 ±0.04 μB.", "The easiest direction is a. Spins along b cost 0.057 meV per magnetic atom more, and along c, the hardest, 0.090. The barrier between the first two is K = 0.077 MJ/m³, to within about 0.008 from the k-points and how they are summed.", "In meV per magnetic atom, the energy along b less that along a is made of +0.076 from spin–orbit coupling in second variation with smearing, +0.012 from removing the smearing and −0.031 from the dipolar fields between the atoms (without a sample's shape). Half the change in each element's spin–orbit energy is Ti −0.009, V +0.009, Ru +0.075. That splits what two elements cause together equally between them, and would add up to the first part if second order were exact.", "Orbital moments are means over a site's atoms, projected on orthogonalised (Löwdin) atomic orbitals, in second variation, and positive where parallel to the atom's spin.", "The dipolar part is summed over the spin density of the run without spin–orbit coupling. It leaves out each atom's field on itself, taking an atom to be all the points that lie nearest to it.", "In its projected form, r²SCAN sees the spin density only along the direction that is being tested, so a tilt of the spins away from that direction has no exchange field.", "The finest k-mesh has 1,728 points. The directions' energies are summed on it by tetrahedra, which have no smearing but converge more slowly with the k-mesh. The density, the spin and orbital moments and the elements' shares have a Gaussian smearing of 0.1 eV. The PAW data and the cutoff, of 495 eV, are the defaults of the DFT code."]}, "run_times": {"this_property": ["r²SCAN single point (16 atoms, 216 k-points, spin-polarised): 59 s on 8 vCPUs (Intel Xeon).", "NumPy and SciPy, dipolar sum over the spin density: 9 s on 8 vCPUs (Intel Xeon).", "r²SCAN single point with force-theorem magnetic anisotropy, continued from the converged state (16 atoms, 216 k-points, 1,728-point k-mesh for the non-self-consistent bands, spin-polarised): 10 min on 8 vCPUs (Intel Xeon).", "Together these used 89 vCPU-minutes."]}}